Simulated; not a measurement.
{"material": "amorphous Al₆₄Zr₃₀Hf₆ oxide", "family": "optical oxide films and glasses", "design": {"base": "Al", "second": "Zr", "second_percent": 30, "third": "Hf", "third_percent": 6, "fourth": null, "fourth_percent": 0}, "nominal_atomic_percent": {"Al": 23.88, "Hf": 2.24, "O": 62.69, "Zr": 11.19}, "method": "One cell of this glass, which learned potentials quenched from the melt and DFT then relaxed. One cell's values scatter about the glass's. Springs kept the hot anions from pairing. So fast a quench leaves more disorder than a real glass has, and the composition may really crystallise or unmix. VASP then calculated the cells in r²SCAN+rVV10 at one k-point, without spin. A cell counts as relaxed if no force is over 0.15 eV/Å. A learned potential proposes how the ions follow a strain or a field, and directions in which it slides are pinned. That can leave one cell's modulus a fifth too high. The moduli are Voigt's averages, an upper bound. Neighbours are counted within 1.32 times the cation's usual distance to its three nearest anions, and their means are over the cations. The mean bond length averages each kind of bond's median. The formation energy is from the elements' crystals and molecules, whose runs had their own cutoff and k-meshes, with no correction. The electrons' responses are plain r²SCAN's. The spectrum is of independent electrons on a finer mesh, with the empty bands raised by HSE06's shift. Tauc's line is fitted where α is 30,000 to 200,000 per cm, and no gap is given where it ends well below the cells' lowest transitions. The index is at 633 nm, from ε∞ in a finite field, with that spectrum's dispersion.", "check_against_measurements": {"summary": "Against measurements on dense films and bulk glasses of oxides and oxynitrides, this method's mean error, and its root-mean-square error in a change, were: density 1% low and 5% (45 cases); Young's modulus 18% low and 21% (29 cases); index 1% high and 3% (34 cases); dielectric constant κ 3% low and 37% (76 cases); Tauc gap 13% low and 23% (31 cases, and 1 with no value). Over amorphous materials of all sorts, they were 1% high and 2% for 50 bond lengths, and 1% high and 13% for 53 coordination numbers. No formation energy or thermal conductivity was compared.", "properties": {"density": {"bar": "met", "least_change_taken_as_resolved": "12%"}, "Young's modulus": {"bar": "missed, with an error in a change of 21% (23% among films), against a bar of 11% and 64% for predicting no change", "least_change_taken_as_resolved": "26%"}, "refractive index": {"bar": "missed, with an error in a change of 4.1% among films, against a bar of 3.5% and 19% for predicting no change", "least_change_taken_as_resolved": "7%"}, "dielectric constant κ": {"bar": "missed, with an error in a change of 37% (45% among films), against a bar of 15% and 90% for predicting no change", "least_change_taken_as_resolved": "57%"}, "Tauc gap": {"bar": "missed, with an error in a change of 23%, against a bar of 9% and 39% for predicting no change", "least_change_taken_as_resolved": "26%"}, "mean bond length": {"bar": "missed, with an error in a change of 2.7% among films, against a bar of 2% and 22% for predicting no change", "least_change_taken_as_resolved": "4%"}, "mean coordination number": {"bar": "missed, with an error in a change of 13% (15% among films), against a bar of 10% and 69% for predicting no change", "least_change_taken_as_resolved": "17%"}}}, "known_limit": "In the comparison with measurements, five of nine films with much La or Zr had a calculated κ of 1.6 to 1.8 times the measured one, though two of LaLuO₃ had a third too little. So a rise in κ that comes from adding either may not be real.", "atoms_in_the_cell": {"Al": 24, "Hf": 2, "O": 64, "Zr": 12}, "density_g_per_cm3": 4.645, "youngs_modulus_gpa": 138.689, "mean_coordination": 5.447, "mean_bond_length_angstrom": 1.958, "formation_energy_ev_per_atom": -3.389, "static_dielectric_constant": 15.073, "refractive_index": 1.929, "tauc_gap_ev": 5.489, "bulk_modulus_gpa": 115.747, "shear_modulus_gpa": 53.33, "electronic_dielectric_constant": 3.632, "hse06_gap_between_levels_at_gamma_ev": 5.242, "failures": [], "structure_from_the_learned_potential": {"cubic_cell_side_angstrom": 10.387, "positions_angstrom": {"Al": [[4.785, 6.356, 4.13], [1.263, 8.122, 5.936], [2.603, 9.925, 3.94], [5.753, 0.373, 9.7], [1.644, 2.131, 2.082], [4.696, 7.139, 0.966], [3.155, 8.955, 9.164], [9.322, 9.516, 4.348], [3.483, 10.196, 1.217], [7.993, 1.892, 3.203], [2.089, 3.652, 9.179], [1.076, 0.843, 9.523], [6.801, 4.668, 3.804], [9.639, 9.713, 7.532], [9.511, 2.808, 0.278], [10.32, 7.951, 9.936], [2.19, 6.466, 8.398], [5.023, 2.011, 2.146], [0.997, 9.029, 1.825], [5.881, 1.589, 6.881], [9.782, 4.349, 3.033], [0.157, 1.821, 4.703], [0.573, 5.584, 0.721], [8.976, 5.106, 8.885]], "Hf": [[8.816, 10.249, 0.926], [5.945, 9.936, 3.98]], "O": [[5.605, 3.49, 1.324], [10.102, 2.563, 6.226], [0.055, 4.936, 4.688], [9.149, 8.454, 8.615], [7.346, 9.691, 2.499], [4.974, 6.312, 6.023], [1.925, 0.349, 2.158], [0.066, 3.913, 8.547], [4.802, 5.643, 0.035], [3.335, 2.659, 2.309], [3.67, 7.45, 8.105], [4.276, 2.159, 6.381], [0.375, 2.705, 3.203], [7.476, 5.548, 5.168], [10.056, 9.036, 5.952], [6.269, 1.605, 3.364], [3.75, 3.382, 9.894], [2.659, 0.113, 10.024], [1.525, 0.704, 4.846], [5.392, 9.2, 8.915], [8.103, 8.223, 4.42], [9.93, 9.464, 2.707], [1.098, 2.45, 0.41], [6.313, 7.711, 0.839], [2.026, 5.267, 10.072], [1.597, 4.875, 2.144], [9.981, 6.204, 9.753], [6.317, 6.166, 2.985], [7.173, 2.766, 6.59], [2.753, 8.954, 5.515], [8.988, 0.905, 4.352], [1.922, 2.113, 8.358], [6.696, 7.735, 7.301], [0.552, 7.499, 4.425], [3.55, 10.025, 7.625], [7.236, 5.836, 9.076], [3.021, 5.799, 4.703], [5.292, 4.377, 7.704], [8.714, 8.102, 0.643], [5.138, 8.176, 4.399], [1.576, 7.964, 9.178], [2.531, 4.775, 7.694], [4.973, 0.754, 0.859], [3.713, 8.524, 0.552], [3.881, 6.346, 2.365], [8.957, 5.476, 7.098], [5.821, 10.368, 5.958], [5.904, 1.788, 8.698], [8.659, 1.776, 1.57], [5.15, 4.35, 4.342], [9.728, 4.327, 1.202], [2.32, 8.526, 2.91], [0.803, 7.278, 1.336], [8.158, 3.609, 3.46], [8.126, 3.52, 9.487], [0.827, 0.014, 7.862], [9.074, 6.115, 3.048], [8.329, 0.412, 7.304], [7.359, 10.144, 10.034], [4.163, 0.059, 3.175], [9.617, 1.332, 9.602], [1.06, 6.647, 6.889], [2.129, 3.248, 5.692], [0.31, 9.69, 0.264]], "Zr": [[5.807, 3.937, 9.636], [2.474, 1.075, 6.782], [6.677, 5.719, 7.019], [0.732, 4.4, 6.587], [1.882, 6.531, 3.273], [4.786, 8.479, 6.725], [7.743, 7.536, 2.385], [9.227, 6.562, 5.199], [8.72, 2.247, 7.719], [7.178, 8.115, 9.355], [3.916, 4.217, 6.024], [3.537, 4.475, 1.225]]}}, "structure_relaxed_by_dft": {"cubic_cell_side_angstrom": 10.374, "positions_angstrom": {"Al": [[4.778, 6.353, 4.123], [1.259, 8.129, 5.938], [2.607, 9.923, 3.931], [5.736, 0.366, 9.686], [1.638, 2.131, 2.081], [4.702, 7.123, 0.973], [3.172, 8.937, 9.154], [9.31, 9.509, 4.339], [3.483, 10.183, 1.216], [7.989, 1.898, 3.198], [2.073, 3.637, 9.17], [1.078, 0.833, 9.508], [6.792, 4.66, 3.787], [9.616, 9.709, 7.519], [9.494, 2.799, 0.274], [10.318, 7.945, 9.926], [2.191, 6.455, 8.39], [5.009, 2.005, 2.164], [1.001, 9.027, 1.825], [5.871, 1.597, 6.873], [9.782, 4.352, 3.02], [0.161, 1.827, 4.703], [0.567, 5.581, 0.719], [8.959, 5.093, 8.885]], "Hf": [[8.803, 10.238, 0.915], [5.952, 9.93, 3.985]], "O": [[5.584, 3.489, 1.335], [10.079, 2.567, 6.22], [0.056, 4.932, 4.682], [9.143, 8.45, 8.605], [7.337, 9.677, 2.483], [4.976, 6.301, 6.005], [1.927, 0.354, 2.158], [0.055, 3.896, 8.556], [4.791, 5.637, 0.034], [3.321, 2.66, 2.317], [3.675, 7.427, 8.088], [4.264, 2.151, 6.366], [0.37, 2.702, 3.198], [7.476, 5.535, 5.15], [10.03, 9.03, 5.944], [6.268, 1.604, 3.368], [3.729, 3.369, 9.887], [2.662, 0.108, 10.012], [1.52, 0.703, 4.841], [5.381, 9.176, 8.905], [8.093, 8.214, 4.409], [9.916, 9.452, 2.7], [1.089, 2.439, 0.41], [6.321, 7.687, 0.828], [2.016, 5.259, 10.055], [1.573, 4.866, 2.144], [9.969, 6.201, 9.735], [6.311, 6.161, 2.977], [7.157, 2.792, 6.586], [2.747, 8.953, 5.505], [8.982, 0.911, 4.341], [1.917, 2.104, 8.345], [6.7, 7.706, 7.29], [0.556, 7.505, 4.426], [3.546, 9.999, 7.618], [7.227, 5.809, 9.067], [3.008, 5.795, 4.706], [5.271, 4.369, 7.703], [8.716, 8.097, 0.635], [5.127, 8.174, 4.383], [1.586, 7.952, 9.167], [2.516, 4.765, 7.687], [4.967, 0.76, 0.863], [3.727, 8.512, 0.56], [3.872, 6.334, 2.365], [8.95, 5.456, 7.098], [5.816, 10.361, 5.961], [5.891, 1.779, 8.684], [8.637, 1.775, 1.564], [5.148, 4.336, 4.336], [9.711, 4.321, 1.186], [2.325, 8.52, 2.904], [0.804, 7.274, 1.33], [8.157, 3.612, 3.449], [8.105, 3.503, 9.48], [0.821, 0.006, 7.846], [9.087, 6.113, 3.033], [8.305, 0.419, 7.28], [7.342, 10.128, 10.013], [4.167, 0.083, 3.184], [9.603, 1.321, 9.587], [1.049, 6.644, 6.88], [2.11, 3.244, 5.673], [0.317, 9.683, 0.261]], "Zr": [[5.802, 3.937, 9.63], [2.476, 1.058, 6.772], [6.677, 5.683, 7.002], [0.722, 4.396, 6.587], [1.876, 6.527, 3.27], [4.797, 8.459, 6.712], [7.746, 7.526, 2.375], [9.222, 6.556, 5.202], [8.701, 2.253, 7.714], [7.175, 8.096, 9.337], [3.902, 4.212, 6.009], [3.529, 4.462, 1.219]]}}, "run_times": ["melt and quench on the learned potential PET-MAD-S 1.6 (with VASP's single points, to correct its pressure), 5 runs (99 to 102 atoms): 4,754 to 8,973 s each on 4 vCPUs (AMD EPYC, Intel Xeon).", "r²SCAN+rVV10 relaxation in VASP, 6 runs (99 to 102 atoms): 243 to 567 s each on 16 vCPUs (AMD EPYC, Intel Xeon).", "r²SCAN response to a field in VASP, 4 runs (99 to 102 atoms): 1,210 to 1,593 s each on 16 vCPUs (AMD EPYC).", "r²SCAN+rVV10 force constants in VASP, 4 runs (99 to 102 atoms): 518 to 716 s each on 16 vCPUs (AMD EPYC).", "r²SCAN+rVV10 elastic constants in VASP, 6 runs (99 to 102 atoms): 618 to 1,150 s each on 16 vCPUs (AMD EPYC, Intel Xeon).", "HSE06 levels in VASP, 4 runs (99 to 102 atoms): 132 to 271 s each on 16 vCPUs (AMD EPYC, Intel Xeon).", "r²SCAN optical spectrum in VASP, 4 runs (99 to 102 atoms): 472 to 693 s each on 16 vCPUs (AMD EPYC).", "melt and quench on the learned potential PET-MAD-S 1.6 (102 atoms): 4,996 s on 4 vCPUs (AMD EPYC)."]}